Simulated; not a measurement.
{"series": "A radical breaks one of a surface atom's bonds (the etchant: Br; the surface: Ge(111), with one H on each top Ge atom; the site: 1; the atom's end groups at first: Br; the atom that the radical attacks: the reacting one; the kind of bond: one to the solid; the earlier steps' gas: HBr)", "what_changes": "the number of earlier steps on that atom", "about": "These values are gathered from the members' own records, and the series may have further members that aren't given here. A pair of members is compared in the methods that have both. The methods disagree on it if two put it in opposite orders, each by more than any stated margin, and it's otherwise too close to tell if one is within that margin. Signs are counted likewise. A percentage is null where the mean size is within the margin. Agreement between methods doesn't show that they're right.", "quantities": [{"quantity": "the largest rise on the whole way from the reactants to the products, any desorption included, in eV", "methods_and_checks": [{"for": ["0, (*Ge)₃GeBr, bond to *Ge (a back bond)", "1, (*Ge)₂GeBr₂, bond to *Ge (a back bond)"], "about": "Plane-wave PAW DFT on slabs in the DFT code, with no zero-point terms. A learned potential proposed the structures, r²SCAN+rVV10 converged them, and any other method is a single point on those. For five abstractions of H from silanes and germane by H or Br atoms in the gas, whose measured activation energies are 0.03 to 0.22 eV, r²SCAN+rVV10 and HSE06-D3(BJ) gave no barrier, and CCSD(T) on r²SCAN+rVV10's paths was 67% too low, so all missed our mark. The highest step of one atom's removal didn't predict the measured activation energies of eight whole etches of Si and SiO₂, and missed our mark. Three of those, all by halogens or their atoms, had a stage for which no path to a stable product was found, and the other five were off by 0.8 eV on average (about 80%). RPBE has no dispersion term, so can put a state that dispersion binds, as it does a large adsorbed molecule, far too high. The methods' agreement is therefore also counted without it."}, {"for": ["2, (*Ge)GeBr₃, bond to *Ge (a back bond)"], "about": "Plane-wave PAW DFT on slabs in the DFT code, with no zero-point terms. A learned potential proposed the structures, r²SCAN+rVV10 converged them, and any other method is a single point on those. For five abstractions of H from silanes and germane by H or Br atoms in the gas, whose measured activation energies are 0.03 to 0.22 eV, r²SCAN+rVV10 and HSE06-D3(BJ) gave no barrier, and CCSD(T) on r²SCAN+rVV10's paths was 67% too low, so all missed our mark. The highest step of one atom's removal didn't predict the measured activation energies of eight whole etches of Si and SiO₂, and missed our mark. Three of those, all by halogens or their atoms, had a stage for which no path to a stable product was found, and the other five were off by 0.8 eV on average (about 80%). RPBE has no dispersion term, so can put a state that dispersion binds, as it does a large adsorbed molecule, far too high. The methods' agreement is therefore also counted without it. A value “on a cluster” is a hybrid's on the slab, corrected to the named method on a cluster that is cut from it, and so isn't independent of that hybrid's."}], "members": [{"member": "0, (*Ge)₃GeBr, bond to *Ge (a back bond)", "note": "The etchant first binds elsewhere (Ge49–Br73), so the path starts from there. One of its states has partly filled levels, and so no true spin state."}, {"member": "1, (*Ge)₂GeBr₂, bond to *Ge (a back bond)", "note": "No saddle was found. Its own record lists a doubt. One of its states has partly filled levels, and so no true spin state. Its path was found by leading the etchant in along one line, and a free one may react elsewhere first.", "r²SCAN+rVV10": 0.0}, {"member": "2, (*Ge)GeBr₃, bond to *Ge (a back bond)", "note": "Its own record lists a doubt. One of its states has partly filled levels, and so no true spin state. Earlier steps left its group in a pit, and the value includes the relief of any strain there. Its path was found by leading the etchant in along one line, and a free one may react elsewhere first.", "r²SCAN+rVV10": 0.48, "HSE06-D3(BJ)": 0.69, "rev-vdW-DF2": 0.4, "RPBE": 0.49}]}, {"quantity": "the reaction energy, in eV", "methods_and_checks": [{"for": ["0, (*Ge)₃GeBr, bond to *Ge (a back bond)", "1, (*Ge)₂GeBr₂, bond to *Ge (a back bond)"], "about": "Plane-wave PAW DFT on slabs in the DFT code, with no zero-point terms. A learned potential proposed the structures, r²SCAN+rVV10 converged them, and any other method is a single point on those. For five abstractions of H from silanes and germane by H or Br atoms in the gas, whose measured activation energies are 0.03 to 0.22 eV, r²SCAN+rVV10 and HSE06-D3(BJ) gave no barrier, and CCSD(T) on r²SCAN+rVV10's paths was 67% too low, so all missed our mark. The highest step of one atom's removal didn't predict the measured activation energies of eight whole etches of Si and SiO₂, and missed our mark. Three of those, all by halogens or their atoms, had a stage for which no path to a stable product was found, and the other five were off by 0.8 eV on average (about 80%). RPBE has no dispersion term, so can put a state that dispersion binds, as it does a large adsorbed molecule, far too high. The methods' agreement is therefore also counted without it."}, {"for": ["2, (*Ge)GeBr₃, bond to *Ge (a back bond)"], "about": "Plane-wave PAW DFT on slabs in the DFT code, with no zero-point terms. A learned potential proposed the structures, r²SCAN+rVV10 converged them, and any other method is a single point on those. For five abstractions of H from silanes and germane by H or Br atoms in the gas, whose measured activation energies are 0.03 to 0.22 eV, r²SCAN+rVV10 and HSE06-D3(BJ) gave no barrier, and CCSD(T) on r²SCAN+rVV10's paths was 67% too low, so all missed our mark. The highest step of one atom's removal didn't predict the measured activation energies of eight whole etches of Si and SiO₂, and missed our mark. Three of those, all by halogens or their atoms, had a stage for which no path to a stable product was found, and the other five were off by 0.8 eV on average (about 80%). RPBE has no dispersion term, so can put a state that dispersion binds, as it does a large adsorbed molecule, far too high. The methods' agreement is therefore also counted without it. A value “on a cluster” is a hybrid's on the slab, corrected to the named method on a cluster that is cut from it, and so isn't independent of that hybrid's."}], "members": [{"member": "0, (*Ge)₃GeBr, bond to *Ge (a back bond)", "note": "Its own record lists a doubt. One of its states has partly filled levels, and so no true spin state.", "r²SCAN+rVV10": -0.65, "HSE06-D3(BJ)": -0.59, "rev-vdW-DF2": -0.77, "RPBE": -0.2}, {"member": "1, (*Ge)₂GeBr₂, bond to *Ge (a back bond)", "note": "Its own record lists a doubt. One of its states has partly filled levels, and so no true spin state.", "r²SCAN+rVV10": -1.26, "HSE06-D3(BJ)": -1.08, "rev-vdW-DF2": -1.56, "RPBE": -1.21}, {"member": "2, (*Ge)GeBr₃, bond to *Ge (a back bond)", "note": "Its own record lists a doubt. One of its states has partly filled levels, and so no true spin state. Earlier steps left its group in a pit, and the value includes the relief of any strain there.", "r²SCAN+rVV10": -1.49, "HSE06-D3(BJ)": -1.18, "rev-vdW-DF2": -1.44, "RPBE": -2.33}], "agreement": {"margin": 0.03, "all methods but RPBE": {"on_each_member's_sign": {"agree": 3, "disagree": 0}, "on_each_pair's_order": {"agree": 2, "disagree": 1}}, "all methods": {"on_each_member's_sign": {"agree": 3, "disagree": 0}, "on_each_pair's_order": {"agree": 2, "disagree": 1}}, "HSE06-D3(BJ) against r²SCAN+rVV10": {"on_each_member's_sign": {"agree": 3, "disagree": 0}, "on_each_pair's_order": {"agree": 3, "disagree": 0}, "mean_difference": 0.183, "mean_absolute_difference_as_percent_of_the_mean_size": 16.2, "mean_absolute_difference_in_changes_between_members_as_percent_of_their_mean_size": 29.8}, "rev-vdW-DF2 against r²SCAN+rVV10": {"on_each_member's_sign": {"agree": 3, "disagree": 0}, "on_each_pair's_order": {"agree": 2, "disagree": 1}, "mean_difference": -0.123, "mean_absolute_difference_as_percent_of_the_mean_size": 13.8, "mean_absolute_difference_in_changes_between_members_as_percent_of_their_mean_size": 41.7}, "RPBE against r²SCAN+rVV10": {"on_each_member's_sign": {"agree": 3, "disagree": 0}, "on_each_pair's_order": {"agree": 3, "disagree": 0}, "mean_difference": -0.113, "mean_absolute_difference_as_percent_of_the_mean_size": 39.4, "mean_absolute_difference_in_changes_between_members_as_percent_of_their_mean_size": 153.6}}}]}